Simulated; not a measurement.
{"property": "capture of carriers at a defect's level", "host": "β-Ga₂O₃", "formula": "Ga2O3", "space_group": "C2/m", "defect": "Mg on a site of Ga next to S on a site of O", "symbol": "Mg_Ga–S_O", "level": "(+1/0)", "lies_on": "site 1 of O's 3 kinds (3 Ga at a mean 1.91 Å in the crystal) and site 2 of Ga's 2 kinds (6 O at a mean 2.00 Å in the crystal)", "series": ["Capture at the levels of Mg_Ga–S_O in β-Ga₂O₃", "Capture at the (+1/0) level of Mg_Ga in β-Ga₂O₃, alone and with a neighbouring defect", "Capture at the (+1/0) level of S_O in β-Ga₂O₃, alone and with a neighbouring defect"], "method": "Every value is calculated by DFT, and not measured, in our plane-wave PAW DFT code. Each is under its method's name: the screened hybrid HSE06; DD-r²SCAN, which is r²SCAN with a share of 1/ε∞ = 0.265 of unscreened exact exchange; the middle-range hybrid HISS; or plain r²SCAN, whose gap is too narrow. The cell has 170 sites, on r²SCAN's lattice, with one mean-value k-point and smooth cutoffs centred on 510 eV (HSE06 and HISS) and 540 eV (DD-r²SCAN and r²SCAN). Each charge's start came from a search of many sites, shapes and spins in r²SCAN and HSE06, on an earlier build. HSE06 relaxed those starts. To find two states that a downhill path joins, one charge's structure is then given the other charge and relaxed. Each method relaxed both states at those spins, and followed each along the line through the minima, with closed shells kept unpolarised. Lower electronic states were searched for at both minima's structures, and not at the other points. The points take a looser SCF tolerance than the default, which moved a test's energy by under 0.2 meV. Where the carrier leaves its orbital on the defect, the difference of the two curves is extended as a straight line. Levels have Kumagai and Oba's correction (Phys. Rev. B 89, 195205), and count from that method's own band edges. The ions beyond the cell are added, as a second vibration that a point charge displaces, to the relaxation energies, Huang–Rhys factors, light, barriers and cross-sections. Cross-sections follow Alkauskas, Yan and Van de Walle (Phys. Rev. B 90, 075202), on each method's anharmonic curves. All take HSE06's electron–phonon coupling with the bands within 26 meV of the edge, uncorrected for the cell's charge, and a point charge's Sommerfeld factor at HSE06's harmonic mean mass. That analysis is by our own code. There is no spin–orbit coupling, dispersion term, vibrational entropy or narrowing of the gap by vibrations.", "lab_check": {"result": "This kind missed most of the marks that were set before it was compared with measurements. Only its levels passed. The figures are HSE06's, mostly for Si, Ge and GaN, and no gate oxide or silicon nitride was checked.", "levels": "Passed in HSE06 and DD-r²SCAN, and missed in the other two. 55 of 57 were found, and missed by 0.13 eV on average (10% of the gap), and by up to 0.67. DD-r²SCAN's missed by 0.13, HISS's by 0.18 and r²SCAN's by 0.28. Differences within a host missed by 0.14 eV, which is 90% of their mean size, though those over 0.2 eV had the right sign in 93% of pairs. The only three in oxides (Ga₂O₃ and ZnO) were all about 0.4 eV too shallow (34 to 71% of their depth). HSE06's gaps of GaN and AlN are 8% too narrow, and the other hybrids' 5 to 16% too wide. Oxides' gaps may be further off.", "relaxation_energies": "Missed. 20 were too large by 0.17 eV on average (53% of the measured mean), as an offset and not a factor, and the other hybrids' were larger still. In GaN about 0.07 eV of that comes from how the measured ones are defined. Changes within a host were good to 28%, and those over 0.1 eV had the right sign in 96% of pairs. Ten phonon energies were 37% too low, largely as they leave out the ions beyond the cell.", "light": "Missed. All 16 energies were too low, by 0.45 eV on average (17%; DD-r²SCAN's missed by 12% and HISS's by 11%) and by up to 1.3 in ZnO, though changes over 0.2 eV within a host all had the right sign. Ten widths in GaN were within 11% on average, but their order was unreliable.", "cross_sections": "Missed badly. 30 of 44 got a value. The 16 that release under three times their relaxation energy were off by a median factor of 10, and by up to 10⁵. The other 14 were off by a median factor of about 6,000, and by up to 10¹⁰ or more, nearly all too low, as were all 7 at attractive centres.", "barriers": "Missed. The cross-sections' own had a value for only 11, which missed by 0.02 eV on average, or as much as their size. Of the 16 classical barriers on the curves, 8 were under 0.1 eV, and the rest were 0.12 to 2.3 eV. So a high barrier or a small cross-section here doesn't show that the real capture is slow."}, "known_error": "A random sample, of 69 levels of 25 defects, was repeated in HSE06 in a cell about twice as large, at one k-point. In gaps over 2 eV the levels moved by 0.3% of the gap on average, the relaxation energies by 1.5% of their mean and the barriers by 5% of theirs. In narrower gaps those were 1.3%, 7% and 27%, the last mostly in a few cases. Cross-sections typically moved under twofold, but at worst by over 10⁵ (in Ge). By the later, fuller set of those repeats, about one in nine distances between the minima, and one in seven Huang–Rhys factors, moved by 10% or more. Searching 26 crossings in all coordinates changed their barriers by about 20% of their mean, and lowered 5 by over 0.1 eV. In a small cell, VASP's HSE06 repeated 172 sums of the two relaxation energies to 0.3% of their mean in the wider gaps, and to 0.5% in the narrower. In one more it ended in another electronic state, and was 55% higher. A barrier that rests on an extended curve is rough. Searching 61 defects again, with three times the random moves, found a lower state at 7 of their 183 stable charges (4%).", "definitions": "Q is the mass-weighted distance along the straight line from the higher charge's minimum (x = 0) to the lower's (x = 1). A charge's relaxation energy is its energy at the other's structure above its own minimum. Its phonon energy is from the cell's curvature along Q about that minimum, and its Huang–Rhys factor counts the phonons in its relaxation. A barrier on the curves is the least classical energy at which the two states meet, with the carrier at its band's edge. Tunnelling or a crossing off the line can make a real activation energy far lower, and a repulsive centre's field adds to it. Marcus's is (released − λ)²/4λ, for the mean relaxation energy λ, where the two are within twofold. A capture is inverted if it releases more than the final charge's relaxation energy. Light's energies are vertical ones, between the level and that band's edge. They're given where they lie in the gap and both charges keep the carrier on the defect, and don't show that it glows. A width is at half height, for a Gaussian. It takes one vibration along the line for all those in the cell, and so is narrower than they would give wherever soft and stiff ones both take part. A cross-section is for direct capture by many phonons alone, into one final structure, and is the coefficient over √(3kT/m), with the density-of-states mass. It leaves out capture through excited or hydrogen-like states, other vibrations, Auger capture and light, so a real one can be far larger. The carrier is taken to be in its band, though many oxides trap holes by themselves. A host's atom between the sites, with an empty site beside it, has sometimes just swung aside by about 1 Å, with its bonds whole. A small v is a vacancy.", "notes_with_values_in_HSE06_unless_they_name_another_method": ["In this host HSE06 traps a hole with no defect, about 0.24 eV from its band's edge. So a defect binds one only by as much as its level is deeper than that.", "Some of these results are doubtful; see the notes after them."], "band_gap_eV": {"HSE06": 4.21, "DD-r²SCAN": 5.54, "HISS": 5.39, "r²SCAN": 3.02}, "level_above_valence_band_eV": {"HSE06": 2.38, "DD-r²SCAN": 2.97, "HISS": 3.08, "r²SCAN": 1.27}, "distance_between_the_minima_u½Å": {"HSE06": 4.27, "DD-r²SCAN": 4.54, "HISS": 4.74, "r²SCAN": 4.25}, "longest_move_of_an_atom_Å": {"HSE06": 0.68, "DD-r²SCAN": 0.71, "HISS": 0.73, "r²SCAN": 0.68}, "part_of_each_relaxation_energy_from_ions_beyond_the_cell_eV": 0.3, "states": [{"charge": 1, "net_spin_μB": 0, "structure_in_HSE06": "One Mg lies on a 6-fold site of Ga, with 5 O at 1.98 to 2.12 Å and 1 S at 2.69 Å. One S lies 0.71 Å from a 3-fold site of O, with 1 O at 1.67 Å, 2 Ga at 2.25 to 2.38 Å and 1 Mg at 2.69 Å. Those two atoms are 2.69 Å apart. Of the host's other atoms, these have drawn apart: Ga–O from 1.94 to 2.87 Å.", "relaxation_is_a_rough_one_from_an_extended_curve_in": "r²SCAN", "relaxation_energy_eV": {"HSE06": 2.67, "DD-r²SCAN": 2.96, "HISS": 3.3, "r²SCAN": 1.95}, "phonon_energy_meV": {"HSE06": 61, "DD-r²SCAN": 62, "HISS": 65, "r²SCAN": 59}, "Huang_Rhys_factor": {"HSE06": 43.0, "DD-r²SCAN": 47.0, "HISS": 50.0, "r²SCAN": 32.0}}, {"charge": 0, "net_spin_μB": 1, "structure_in_HSE06": "One Mg lies on a 6-fold site of Ga, with 5 O at 1.97 to 2.14 Å and 1 S at 2.55 Å. One S lies 0.57 Å from a 3-fold site of O, with 2 Ga at 2.21 to 2.33 Å, 3 O at 2.48 to 2.83 Å and 1 Mg at 2.55 Å. Those two atoms are 2.55 Å apart.", "relaxation_is_a_rough_one_from_an_extended_curve_in": "HSE06, DD-r²SCAN, HISS and r²SCAN", "relaxation_energy_eV": {"HSE06": 2.6, "DD-r²SCAN": 2.92, "HISS": 2.97, "r²SCAN": 2.51}, "phonon_energy_meV": {"HSE06": 37, "DD-r²SCAN": 37, "HISS": 37, "r²SCAN": 37}, "Huang_Rhys_factor": {"HSE06": 65.0, "DD-r²SCAN": 74.0, "HISS": 75.0, "r²SCAN": 63.0}}], "electron_capture": {"reaction": "Mg_Ga–S_O(+1) + e⁻ → Mg_Ga–S_O(0)", "centre": "attractive", "energy_released_eV": {"HSE06": 1.82, "DD-r²SCAN": 2.57, "HISS": 2.31, "r²SCAN": 1.75}, "barrier_rests_on_an_extended_curve_in": "HSE06, DD-r²SCAN, HISS and r²SCAN", "barrier_on_the_curves_eV": {"DD-r²SCAN": 0.02, "HISS": 0.07}, "Marcus's_barrier_eV": {"HSE06": 0.06, "DD-r²SCAN": 0.01, "HISS": 0.05, "r²SCAN": 0.03}, "absorbed_light_that_frees_the_carrier_eV": {"DD-r²SCAN": 5.53}, "doubts_on_the_cross_section": "An attractive centre often captures much faster through its hydrogen-like states.", "direct_multiphonon_cross_section_at_300_K_cm²": {"HSE06": 6.5e-16, "DD-r²SCAN": 1.4e-14, "HISS": 3.1e-15, "r²SCAN": 6.3e-16}, "its_range_among_the_hybrids_in_decades": 1.3, "in_HSE06": {"coupling_eV_per_u½Å": 0.013, "coupling_taken_at": "Mg_Ga–S_O(0)", "Sommerfeld_factor_at_300_K": 7.7, "coefficient_at_300_K_cm³_per_s": 1.5e-08, "cross_section_cm²": {"150 K": 5.6e-16, "450 K": 8.8e-16}, "its_activation_energy_near_300_K_eV": 0.02}}, "hole_capture": {"reaction": "Mg_Ga–S_O(0) + h⁺ → Mg_Ga–S_O(+1)", "centre": "neutral", "energy_released_eV": {"HSE06": 2.38, "DD-r²SCAN": 2.97, "HISS": 3.08, "r²SCAN": 1.27}, "barrier_on_the_curves_eV": {"HSE06": 0.02, "DD-r²SCAN": 0.0, "HISS": 0.01}, "Marcus's_barrier_eV": {"HSE06": 0.01, "DD-r²SCAN": 0.0, "HISS": 0.0, "r²SCAN": 0.1}, "doubts_on_the_cross_section": "In HSE06 the curves cross close to the minimum at which the coupling was taken, where a coupling that is linear in the move vanishes, so the cross-section may be off tenfold or more, mostly by being too small.", "direct_multiphonon_cross_section_at_300_K_cm²": {"HSE06": 4.3e-15, "r²SCAN": 2.3e-16}, "in_HSE06": {"coupling_eV_per_u½Å": 0.12, "coupling_taken_at": "Mg_Ga–S_O(0)", "Sommerfeld_factor_at_300_K": 1.0, "coefficient_at_300_K_cm³_per_s": 2.6e-08, "cross_section_cm²": {"150 K": 4.6e-15, "450 K": 4.1e-15}, "its_activation_energy_near_300_K_eV": 0.0}}, "agreement_between_methods": {"the_level_lies": {"in the gap's upper half": "HSE06, DD-r²SCAN and HISS", "in the gap's lower half": "r²SCAN"}, "the_lower_barrier_on_the_curves_is": {"the hole's": "HSE06 and HISS", "neither, within 0.05 eV or both too high": "DD-r²SCAN", "the electron's": "r²SCAN"}, "the_electron's_capture_is": {"not inverted": "HSE06, DD-r²SCAN, HISS and r²SCAN"}, "the_hole's_capture_is": {"not inverted": "HSE06, HISS and r²SCAN", "inverted": "DD-r²SCAN"}, "range_of_λ_among_the_hybrids_as_percent_of_its_mean": 17}, "atoms_in_HSE06": {"orbital_that_takes_the_carrier": "By Löwdin's projections at x = 0.5 and one k-point, which can make like atoms differ, it has 51% on S1 (mostly p) and 30% on O1 (mostly p), and 2% on the half of the atoms that is furthest from the defect.", "bonds_and_near_distances_that_change_most_Å_from_+1_to_0": ["Ga5–O1 2.872 → 2.036", "O1–S1 1.672 → 2.485", "Ga4–O1 2.201 → 2.001", "Mg1–S1 2.695 → 2.553", "Ga5–O8 1.910 → 2.049", "O7–Ga6 2.183 → 2.104"], "columns": "atom | place at x = 0, in Å from the defect's middle | move to x = 1, in Å | moments at x = 0 and 1, in μB | Bader charges likewise", "nearest_atoms": ["Mg1 | -0.48 0.96 0.82 | -0.03 0.00 0.01 | 0.00 0.04 | 1.75 1.74", "S1 | 0.48 -0.96 -0.82 | -0.09 0.11 0.09 | 0.00 0.55 | -0.04 -0.70", "O1 | 1.84 -1.76 -1.34 | 0.42 -0.40 -0.35 | 0.00 0.25 | -1.24 -1.21", "O2 | -2.36 0.78 0.24 | -0.03 0.02 0.02 | 0.00 0.01 | -1.39 -1.40", "O3 | -0.62 2.46 2.12 | -0.01 0.01 0.01 | 0.00 0.00 | -1.40 -1.41", "O4 | -0.06 2.40 -0.52 | -0.02 0.01 0.00 | 0.00 0.01 | -1.40 -1.40", "O5 | 1.49 0.84 1.42 | -0.01 0.01 0.00 | 0.00 0.00 | -1.40 -1.39", "O6 | -0.62 -0.77 2.05 | 0.00 0.00 0.02 | 0.00 0.02 | -1.39 -1.39", "Ga1 | -0.73 -0.73 -2.70 | 0.03 0.01 0.05 | 0.00 0.02 | 1.87 1.86", "Ga2 | -0.53 -2.37 0.82 | 0.01 0.01 -0.02 | 0.00 0.01 | 1.97 1.97", "Ga3 | 2.83 -2.18 0.29 | -0.04 -0.04 -0.18 | 0.00 0.01 | 1.97 1.97", "Ga4 | 2.67 -0.56 -2.99 | 0.01 -0.09 0.05 | 0.00 0.00 | 2.05 2.05", "O7 | 0.78 -3.69 -3.53 | -0.03 -0.02 -0.03 | 0.00 0.00 | -1.34 -1.35", "Ga5 | 2.67 -3.89 -3.08 | -0.05 0.14 0.17 | 0.00 0.01 | 2.02 2.04", "Ga6 | 0.90 -5.29 -5.02 | 0.02 0.03 0.03 | 0.00 0.00 | 2.05 2.05", "O8 | 2.81 -5.30 -4.37 | -0.01 0.05 0.07 | 0.00 0.00 | -1.35 -1.35"]}, "curves_in_HSE06": {"columns": "x | Q in u½Å | the cell's energy in eV above its own minimum, of Mg_Ga–S_O(+1) | of Mg_Ga–S_O(0). Brackets mark a point that the curve leaves out, as one charge's electrons are changing their state there or before it, and a dash one that wasn't obtained.", "points": ["-0.44 | -1.86 | 2.666 | (4.838)", "-0.35 | -1.47 | 1.453 | (3.625)", "-0.25 | -1.05 | 0.638 | (2.804)", "-0.16 | -0.68 | 0.237 | (2.389)", "0.00 | 0.00 | 0.000 | (2.039)", "0.17 | 0.71 | 0.168 | 1.607", "0.33 | 1.42 | 0.554 | 1.046", "0.50 | 2.13 | 1.034 | 0.589", "0.67 | 2.85 | 1.527 | 0.267", "0.83 | 3.56 | 1.978 | 0.071", "1.00 | 4.27 | 2.369 | 0.000", "1.24 | 5.29 | 2.893 | 0.207", "1.39 | 5.93 | (3.400) | 0.670", "1.52 | 6.51 | – | 1.473", "1.64 | 7.02 | – | 2.669"]}, "host_crystal": {"primitive_cell_Å": ["0.0000 3.0398 0.0000", "-1.3888 0.0000 5.6410", "6.1283 -1.5199 0.0022"], "supercell_matrix": [[-2, -2, -1], [-4, 1, 0], [1, -1, -2]], "nearest_image_Å": 12.6, "means_over_directions_in_r²SCAN": {"optical_permittivity": 3.78, "static_permittivity": 11.0, "mean_longitudinal_optical_phonon_meV": 80}, "masses_of_one_band_and_valley_in_HSE06": {"electron": {"density_of_states": 0.27, "harmonic_mean": 0.27}, "hole": {"density_of_states": 3.7, "harmonic_mean": 3.6}}}, "notes_on_the_results": {"notes_with_values_in_HSE06_unless_they_name_another_method": ["At the other charge's structure Mg_Ga–S_O(+1) has a lower electronic state than the one whose values are given: by 0.30 eV in HSE06 (net spin 2 μB), 0.51 eV in DD-r²SCAN (net spin 2 μB) and 0.51 eV in HISS (net spin 2 μB).", "Mg_Ga–S_O(0) is never the lowest charge (a negative U), by at least 0.35 eV: +1 and -1 are equal at 2.04 eV from the valence band's edge.", "In HSE06, DD-r²SCAN, HISS and r²SCAN an atom moves by over 0.6 Å, so one straight vibration describes the change only roughly."]}, "run_times": ["HSE06 relaxation and search for lower electronic states in our DFT code, 3 runs (170 atoms): 23 to 68 s each on one H100.", "HSE06 in our DFT code: both charges' relaxations, the points of both curves, and the searches for lower electronic states (170 atoms): 361 s on one H100.", "HSE06 relaxation of the perfect supercell, and band edges in the primitive cell, in our DFT code (170 atoms): 19 s on one H200.", "HSE06 electron–phonon couplings with the band edges in our DFT code (170 atoms): 116 s on one H100.", "DD-r²SCAN in our DFT code: both charges' relaxations, the points of both curves, and the searches for lower electronic states (170 atoms): 421 s on one H100.", "DD-r²SCAN relaxation of the perfect supercell, and band edges in the primitive cell, in our DFT code (170 atoms): 17 s on one H200.", "HISS in our DFT code: both charges' relaxations, the points of both curves, and the searches for lower electronic states (170 atoms): 431 s on one H100.", "HISS relaxation of the perfect supercell, and band edges in the primitive cell, in our DFT code (170 atoms): 51 s on one H200.", "r²SCAN in our DFT code: both charges' relaxations, the points of both curves, and the searches for lower electronic states (170 atoms): 1,329 s on 32 vCPUs (AMD EPYC 9755).", "r²SCAN relaxation of the perfect supercell, and band edges in the primitive cell, in our DFT code (170 atoms): 20 s on 32 vCPUs (AMD EPYC)."]}